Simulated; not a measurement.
{"formula": "YPd5Ge2", "space_group": "Immm", "property": "relaxed structure and formation energy", "method": {"name": "r²SCAN", "program": "dft", "known_error": "On alloys and other crystals with few anions or none in our tests, it missed measured formation enthalpies by 0.05 eV per atom and volumes by 1.5% on average. Its competing phases and elements may have used any of our builds. Put on one zero, their energies agreed within 0.13 meV per atom in nine of ten, but about one magnetic run in fifty ended in another state."}, "notes": ["A learned potential took the relaxation's first steps, and DFT finished it. No distortion of lower symmetry was looked for, except any that an order of spins or orbitals brings, so the crystal may be unstable against one.", "The hull is built from a list of measured and predicted phases of these elements, in the same method. Most of those were relaxed by a learned potential and then loosely by DFT, which in a few left the potential's cell as it was.", "In our tests the cohesive energies of 22 transition metals missed by 0.4 eV per atom on average, and a compound carries its elements' errors in proportion.", "The states at the Fermi level are averaged over about 0.1 eV.", "A label such as Pd1 counts that element's sites, in the structure's order.", "The formation energy is relative to hcp Y (ferromagnetic in r²SCAN, unlike the real metal; the moments lower that metal by about 40 meV per Y atom), fcc Pd (ferromagnetic in r²SCAN, unlike the real metal; the moments lower that metal by about 10 meV per Pd atom) and diamond Ge.", "Our list of phases has no other structure of this formula, so none was compared."], "structure": {"cell": {"a": 3.856, "b": 7.178, "c": 9.844}, "sites": [["Y", "2a", 0, 0, 0], ["Pd", "2d", 0.5, 0, 0.5], ["Pd", "8l", 0, 0.1975, 0.3554], ["Ge", "4j", 0.5, 0, 0.2508]], "relaxed_in": "r²SCAN", "before_relaxation": {"source": "a calculated one from the Alexandria database", "space_group": "Immm", "cell": {"a": 3.84, "b": 7.294, "c": 9.941}, "sites": [["Y", "2a", 0, 0, 0], ["Pd", "2d", 0.5, 0, 0.5], ["Pd", "8l", 0, 0.1982, 0.3558], ["Ge", "4j", 0.5, 0, 0.25]]}}, "values": {"formation_energy_eV_per_atom": -0.671, "energy_above_hull_meV_per_atom": 58, "cohesive_energy_eV_per_atom": 4.72, "band_gap_eV": 0.0, "states_at_fermi_level_per_eV_per_atom": 0.42, "unenhanced_sommerfeld_coefficient_mJ_per_K2_per_mol_of_atoms": 0.98, "density_g_per_cm3": 9.34, "volume_Å3_per_atom": 17.03, "magnetic_order": "none", "dimensions_of_bonding": 3, "is_polar": false, "nearest_neighbours_Å": {"Pd–Ge": 2.41, "Y–Ge": 3.13}, "neighbours": {"Y": "4 Ge at 3.13 Å and 10 Pd (8 at 3.23 and 2 at 3.59 Å)", "Pd1": "2 Ge at 2.45 Å (180° apart), 8 Pd at 2.78 Å and 2 Y at 3.59 Å", "Pd2": "3 Ge (1 at 2.41 and 2 at 2.61 Å), 6 Pd at 2.78 to 2.93 Å and 2 Y at 3.23 Å", "Ge": "7 Pd (2 at 2.41, 1 at 2.45 and 4 at 2.61 Å) and 2 Y at 3.13 Å"}, "shortest_distances_of_other_pairs_Å": {"Y–Y": 3.86, "Ge–Ge": 3.86}, "lowest_mixture_of_other_formulas": [{"formula": "Y2Pd9Ge3", "space_group": "C2/c", "share_of_atoms": 0.7, "formation_energy_eV_per_atom": -0.754, "structure_is_from": "Alexandria"}, {"formula": "YPd5Ge3", "space_group": "Pnma", "share_of_atoms": 0.225, "formation_energy_eV_per_atom": -0.719, "structure_is_by_analogy": true}, {"formula": "Pd2Ge", "space_group": "P-62m", "share_of_atoms": 0.075, "formation_energy_eV_per_atom": -0.522, "structure_is_from": "the Materials Project"}], "energy_above_that_mixture_meV_per_atom": 58}, "notes_on_the_results": {"notes": ["No lower state came from starting with parallel spins."]}, "run_times": {"relaxation_and_ground_state": ["The learned potential PET-MAD, first guess at the structure, which DFT may not use (8 atoms): 8 s on 4 vCPUs (AMD EPYC).", "r²SCAN single point, 5 runs (8 atoms): from 8 s (72 k-points, spin-polarised) to 24 s (640 k-points) on 4 vCPUs (Intel Xeon), summing to 80 s.", "r²SCAN relaxation (8 atoms, 288 k-points, 5 steps): 9 s on 16 vCPUs (Intel Xeon).", "r²SCAN single point with band energies (8 atoms, 320 k-points, bands at 286 k-points): 10 s on 16 vCPUs (Intel Xeon).", "Together these used 11 vCPU-minutes."]}}